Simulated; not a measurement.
{"material": "amorphous SiO₂", "defect": "Re in place of Si", "method": "These results are calculated by density functional theory, in the hybrid HSE06 unless a key names another functional. The film is modelled by 6 periodic cells, with no surface, which were chosen from 12 for a low energy, a wide gap and few dangling bonds. First the learned potential PET-MAD-S 1.6 quenched them from the melt at about 80 K/ps, with springs to keep hot anions from pairing. r²SCAN then aged each by keeping whichever of over 100 local disturbances lowered it, and r²SCAN+rVV10 relaxed it to zero stress. Plain r²SCAN then relaxed its atoms once more. Each site is a random Si atom of a cell. The film only relaxes about the defect, and isn't melted or annealed with it, so an impurity that was there during growth may be bonded otherwise. Our plane-wave PAW DFT code relaxed each charge at fixed volume and spin, first in r²SCAN (500 eV) from distorted starts and from the neighbouring charges' structures, and then in HSE06 (450 eV) from the best of those, at the k-point (¼, ¼, ¼), with Γ too for the band edges. Spin–orbit coupling and zero-point motion are left out. Charged cells have Kumagai and Oba's correction, and vertical levels that of Gake et al., both in our own code, with the film's dielectric constants from perturbation theory in r²SCAN, at Γ in one to three of its cells.", "known_error": "In our tests, mostly on vacancies, H and main-group guests in oxides and nitrides, a site's thermodynamic level in HSE06 moved by 0.05 eV in VASP at the same structures (root mean square), by 0.2 in a cell four times as large, and by 0.2 with 60% more starts, which moved a mean of six sites by 0.1. Most hardly moved, and a few by 1 eV or more. Those starts moved HSE06's vertical levels by 0.4 eV, and formation energies in both HSE06 and r²SCAN by 0.2, apart from two sites in Si₃N₄. Where we compared them, HSE06's gaps of such cells lay from about 1.5 eV under measured ones (SiO₂ and AlN) to about 1 over (Nb₂O₅), so whether a level near an edge is in a real film's gap isn't settled.", "check_against_measurements": "In HSE06, eleven vertical levels in amorphous oxides were 0.9 eV from measured absorption, photoemission and detrapping energies (root mean square), which misses our bar of 0.6, though an absorption also has the attraction that these leave out. The error in a change was 1.2 eV, against 2.1 for predicting none. HSE06's thermodynamic levels in two silicate glasses failed against redox potentials in melts: under 80% of pairs were in order, and changes were worse than predicting none. A melt compensates each charge and these cells don't, and the errors follow the defect's charge, by about 1 eV for each unit.", "warnings": ["Some of these results are doubtful; see the notes after them."], "definitions": "A level is the Fermi level at which two relaxed charges are equal in energy, whatever barrier lies between them. A vertical level keeps the atoms of its first charge, and has no attraction between electron and hole. Each method's edges are its own highest filled and lowest empty levels of the same cell with nothing added. They can be tail states, and they and the film's own traps can lie on the miscoordinated atoms that a fast quench leaves. U is the level at which a charge gains an electron less that at which it loses one. It is given only at sites where every carrier is on or beside the defect, and the spin on the Re changes in both steps with no bond between anions made or broken, so its mean needn't be the difference of the mean levels. A carrier counts as spread if under about half of it lies in a sphere of 15 atoms' volume. So small a cell can't hold a shallow, hydrogen-like state. A state with no unpaired electron is spin-restricted. Each method has its own state of each charge, which is the lowest that it found, except that one with a spread carrier has to be 0.7 eV lower to count, and one with a carrier trapped elsewhere 0.5 eV. Charges that weren't tried can be lower, as the film itself can trap further carriers. A bond is any contact within 0.45 Å of the covalent radii's sum that no third atom bridges at over 80°. Formation energies have the Fermi level at the method's own valence edge, and exchange atoms with hcp Re and Si. They leave out what the glass itself gained, where undoing the defect shows a gain. If the Re held all the change, its formal valence would be the charge plus 4.", "charges_tried": ["+2", "+1", "0", "−1"], "charges_left_out_as_too_large_for_the_cell": ["+3"], "sites": 6, "levels": [{"charges": "+2/+1", "above_valence_edge_in_hse06_ev": {"mean": 1.16, "standard_deviation": 0.11, "sites": 6}, "below_conduction_edge_in_hse06_ev": {"mean": 6.33, "standard_deviation": 0.1, "sites": 6}, "above_valence_edge_by_site_in_hse06_ev": [1.29, 1.12, 1.08, 1.29, 1.15, 1.04], "above_valence_edge_in_r2scan_ev": {"mean": 0.52, "standard_deviation": 0.12, "sites": 6}}, {"charges": "+1/0", "above_valence_edge_in_hse06_ev": {"mean": 3.56, "standard_deviation": 0.19, "sites": 6}, "below_conduction_edge_in_hse06_ev": {"mean": 3.93, "standard_deviation": 0.19, "sites": 6}, "above_valence_edge_by_site_in_hse06_ev": [3.72, 3.6, 3.44, 3.77, 3.59, 3.24], "above_valence_edge_in_r2scan_ev": {"mean": 2.81, "standard_deviation": 0.2, "sites": 6}}, {"charges": "0/−1", "above_valence_edge_in_hse06_ev": {"mean": 5.52, "standard_deviation": 0.27, "sites": 6}, "below_conduction_edge_in_hse06_ev": {"mean": 1.97, "standard_deviation": 0.29, "sites": 6}, "above_valence_edge_by_site_in_hse06_ev": [5.47, 5.33, 5.59, 5.71, 5.88, 5.12], "above_valence_edge_in_r2scan_ev": {"mean": 4.6, "standard_deviation": 0.26, "sites": 6}}], "vertical_levels": [{"from_charge": "+2", "to_charge": "+1", "above_valence_edge_in_hse06_ev": {"mean": 2.38, "standard_deviation": 0.09, "sites": 6}, "below_conduction_edge_in_hse06_ev": {"mean": 5.12, "standard_deviation": 0.08, "sites": 6}, "above_valence_edge_by_site_in_hse06_ev": [2.43, 2.39, 2.29, 2.52, 2.32, 2.32]}, {"from_charge": "+1", "to_charge": "+2", "above_valence_edge_in_hse06_ev": {"mean": -0.09, "standard_deviation": 0.15, "sites": 6}, "below_conduction_edge_in_hse06_ev": {"mean": 7.58, "standard_deviation": 0.14, "sites": 6}, "above_valence_edge_by_site_in_hse06_ev": [0.16, -0.16, -0.18, -0.06, 0.0, -0.28], "notes_on_hse06": ["At 5 of the 6 sites it lies within the valence band."]}, {"from_charge": "+1", "to_charge": "0", "above_valence_edge_in_hse06_ev": {"mean": 4.95, "standard_deviation": 0.19, "sites": 6}, "below_conduction_edge_in_hse06_ev": {"mean": 2.54, "standard_deviation": 0.19, "sites": 6}, "above_valence_edge_by_site_in_hse06_ev": [5.02, 5.02, 4.84, 5.12, 5.07, 4.62]}, {"from_charge": "0", "to_charge": "+1", "above_valence_edge_in_hse06_ev": {"mean": 2.07, "standard_deviation": 0.27, "sites": 6}, "below_conduction_edge_in_hse06_ev": {"mean": 5.43, "standard_deviation": 0.26, "sites": 6}, "above_valence_edge_by_site_in_hse06_ev": [2.35, 1.96, 1.81, 2.43, 2.06, 1.78]}, {"from_charge": "0", "to_charge": "−1", "above_valence_edge_in_hse06_ev": {"mean": 6.96, "standard_deviation": 0.32, "sites": 6}, "below_conduction_edge_in_hse06_ev": {"mean": 0.54, "standard_deviation": 0.31, "sites": 6}, "above_valence_edge_by_site_in_hse06_ev": [7.3, 6.76, 6.7, 7.22, 7.21, 6.56]}, {"from_charge": "−1", "to_charge": "0", "above_valence_edge_in_hse06_ev": {"mean": 3.8, "standard_deviation": 0.58, "sites": 6}, "below_conduction_edge_in_hse06_ev": {"mean": 3.69, "standard_deviation": 0.59, "sites": 6}, "above_valence_edge_by_site_in_hse06_ev": [3.73, 2.81, 4.57, 3.93, 4.05, 3.7]}], "u_by_charge_in_hse06_ev": {"+1": {"mean": 2.4, "standard_deviation": 0.11, "sites": 6}, "0": {"mean": 1.96, "standard_deviation": 0.22, "sites": 6}}, "states_in_hse06": [{"charge": "+2", "sites_by_where_its_carriers_lie": {"on or beside the defect": 6}, "sites_where_it_is_the_lowest_of_the_charges_tried_somewhere_in_the_gap": 6, "sites_by_unpaired_electrons": {"1": 6}, "sites_by_element_with_most_spin": {"Re": 6}, "spin_on_the_added_Re_where_the_state_has_unpaired_electrons": {"mean": 0.65, "standard_deviation": 0.01, "sites": 6}, "bonds_of_the_added_Re": {"O": {"mean_number": 4.5, "mean_length_angstrom": 1.84}}, "formation_energy_in_r2scan_ev": {"mean": 4.01, "standard_deviation": 0.29, "sites": 6}}, {"charge": "+1", "sites_by_where_its_carriers_lie": {"on or beside the defect": 6}, "sites_where_it_is_the_lowest_of_the_charges_tried_somewhere_in_the_gap": 6, "sites_by_unpaired_electrons": {"2": 6}, "sites_by_element_with_most_spin": {"Re": 6}, "spin_on_the_added_Re_where_the_state_has_unpaired_electrons": {"mean": 1.38, "standard_deviation": 0.03, "sites": 6}, "bonds_of_the_added_Re": {"O": {"mean_number": 4.5, "mean_length_angstrom": 1.89}}, "formation_energy_in_r2scan_ev": {"mean": 4.53, "standard_deviation": 0.22, "sites": 6}}, {"charge": "0", "sites_by_where_its_carriers_lie": {"on or beside the defect": 6}, "sites_where_it_is_the_lowest_of_the_charges_tried_somewhere_in_the_gap": 6, "sites_by_unpaired_electrons": {"3": 5, "1": 1}, "sites_by_element_with_most_spin": {"Re": 6}, "spin_on_the_added_Re_where_the_state_has_unpaired_electrons": {"mean": 1.97, "standard_deviation": 0.61, "sites": 6}, "bonds_of_the_added_Re": {"O": {"mean_number": 4.7, "mean_length_angstrom": 1.97}}, "formation_energy_in_r2scan_ev": {"mean": 7.33, "standard_deviation": 0.26, "sites": 6}}, {"charge": "−1", "sites_by_where_its_carriers_lie": {"on or beside the defect": 6}, "sites_where_it_is_the_lowest_of_the_charges_tried_somewhere_in_the_gap": 6, "sites_by_unpaired_electrons": {"2": 3, "4": 2, "0": 1}, "sites_by_element_with_most_spin": {"Re": 5}, "spin_on_the_added_Re_where_the_state_has_unpaired_electrons": {"mean": 2.18, "standard_deviation": 0.88, "sites": 5}, "bonds_of_the_added_Re": {"O": {"mean_number": 4.0, "mean_length_angstrom": 1.94}, "Si": {"mean_number": 0.3, "mean_length_angstrom": 2.47}}, "formation_energy_in_r2scan_ev": {"mean": 11.94, "standard_deviation": 0.27, "sites": 6}}], "film": {"cells": 6, "atoms_in_a_cell": {"O": 72, "Si": 36}, "atoms_of_all_its_cells_by_number_of_bonds_in_r2scan": {"O": {"2": 432}, "Si": {"4": 216}}, "density_in_r2scan_rvv10_g_per_cm3": 2.26, "static_dielectric_constant_in_r2scan": 3.8, "electronic_dielectric_constant_in_r2scan": 2.14, "gap_in_hse06_ev": 7.49, "gap_in_r2scan_ev": 6.37, "cells_found_to_trap_one_hole_stably_with_nothing_added_in_hse06": "2 of 6", "cells_found_to_trap_one_electron_stably_with_nothing_added_in_hse06": "1 of 6"}, "notes_on_the_results": {"warnings": ["HSE06 often shares a hole between two O in silica, as at five of our six sites of Al there, where spin resonance finds it on one."]}, "run_times": ["a batch of r²SCAN relaxations in our DFT code, 112 runs (108 atoms): 15 to 803 s each on 16 vCPUs (AMD EPYC, Intel Xeon).", "a batch of r²SCAN single points in our DFT code, 6 runs (108 atoms): 9 to 12 s each on 16 vCPUs (AMD EPYC).", "a batch of HSE06 relaxations in our DFT code, 41 runs (108 atoms): 63 to 1,055 s each on 16 vCPUs (AMD EPYC).", "a batch of HSE06 single points in our DFT code, 12 runs (108 atoms): 28 to 1,475 s each on 16 vCPUs (AMD EPYC)."]}